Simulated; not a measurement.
{"formula": "LaLuO3", "space_group": "Pnma", "property": "a calculation that gave no result", "of": {"calculation": "band gap's change with temperature"}, "method": {"name": "the non-adiabatic theory of Allen, Heine and Cardona, with r²SCAN's electrons and harmonic phonons from displaced atoms in a supercell", "program": "VASP 6.6.1, and our DFT code for the ground state and the response to a field"}, "notes": ["The remaining notes are on the crystal's structure and ground state.", "The gap in r²SCAN is typically 20 to 30% too narrow, by our tests."], "structure": {"cell": {"a": 6.009, "b": 8.373, "c": 5.818}, "sites": [["La", "4c", 0.0491, 0.25, 0.4856], ["Lu", "4a", 0, 0, 0], ["O", "4c", 0.4498, 0.25, 0.62], ["O", "8d", 0.1963, 0.5637, 0.6947]], "relaxed_in": "r²SCAN", "starting_structure": "a calculated one from the Materials Project"}, "ground_state": {"method": "r²SCAN", "program": "our DFT code", "energy_above_hull_meV_per_atom": 0, "magnetic_order": "none"}, "notes_on_the_results": {"notes": ["In VASP's runs for the vibrations, its electrons didn't reach self-consistency within our tolerance and number of steps."]}, "run_times": {"this_calculation": ["Our DFT code, r²SCAN single point, 5 runs (20 atoms): from 9 s (36 k-points) to 31 s (144 k-points) on 4 vCPUs, summing to 2.1 min.", "Our DFT code, r²SCAN DFPT permittivity and Born charges with their ground state (20 atoms, 36 k-points, further k-points of its own for the field's response): 15 s on 16 vCPUs (AMD EPYC).", "The learned potential PET-MAD, relaxation, and quasi-harmonic phonons in supercells (20-atom unit cell): 7.8 min on 4 vCPUs (AMD EPYC).", "Our DFT code, r²SCAN single point with band energies, 4 runs (20 atoms, 36 k-points, bands at 47 k-points): 9 s each on 16 vCPUs (AMD EPYC), summing to 36 s.", "The learned potential PET-OMat, relaxation, and quasi-harmonic phonons in supercells (20-atom unit cell): 4.5 min on 4 vCPUs (AMD EPYC)."]}}